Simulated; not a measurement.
{"formula": "Ag2ReCl7", "space_group": "C2/c", "property": "plasma frequency and Fermi velocity", "method": {"name": "r²SCAN+rVV10", "program": "The DFT code and BoltzTraP2 26.3.1", "known_error": "In our tests on 28 metals, its plasma frequencies missed the measured ones by 13% in the median and were mostly too high, most of all in the magnets Fe and FeSn, at 1.7 and 2.6 times the measured."}, "notes": ["BoltzTraP2 interpolated the bands from 927 irreducible k-points. The sums over the Fermi surface are at 300 K, without spin–orbit coupling. The plasma frequency is Drude's, unscreened. All electrons are taken to have one mean free path λ, which isn't calculated. Correlations that make electrons heavier are left out.", "These are the figures of the magnetic order that is given, and can change much with that order.", "The remaining notes are on the crystal's structure and ground state.", "Without a U, r²SCAN+rVV10 can turn an insulating oxide or halide with moments into a metal.", "The magnetic orders were compared without spin–orbit coupling, which is strong on Re, and can change which is lowest.", "r²SCAN+rVV10 can give a metal moments that are too large, or that the real one lacks, and can choose the wrong order."], "caution": "Some of these results are doubtful; see the notes after them.", "structure": {"cell": {"a": 11.581, "b": 9.446, "c": 10.591, "beta": 117.16}, "sites": [["Ag", "8f", 0.0989, 0.1632, 0.1321], ["Re", "4e", 0, 0.7839, 0.25], ["Cl", "4e", 0, 0.3035, 0.25], ["Cl", "8f", 0.0907, 0.382, 0.9236], ["Cl", "8f", 0.0995, 0.0316, 0.9224], ["Cl", "8f", 0.1814, 0.2035, 0.7078]], "relaxed_in": "r²SCAN+rVV10", "starting_structure": "a calculated one from the Alexandria database"}, "values": {"plasma_frequency_eV": 0.63, "rms_fermi_velocity_1e5_m_per_s": 1.2, "resistivity_times_mean_free_path_1e-16_ohm_m2": 157, "lowest_plasma_frequency_eV": 0.5, "highest_plasma_frequency_eV": 0.71, "resistivity_times_mean_free_path_along_best_axis_1e-16_ohm_m2": 127, "resistivity_times_mean_free_path_along_worst_axis_1e-16_ohm_m2": 227, "spin_polarisation_of_current_percent": 100}, "ground_state": {"method": "r²SCAN+rVV10", "program": "dft", "energy_above_hull_meV_per_atom": 61, "magnetic_order": "ferromagnetic"}, "notes_on_the_results": {"notes": ["The plasma frequency is 0.71 eV along b, 0.65 at 11° from the normal to the bc plane and 0.50 at 11° from c, with a root mean square of 0.63.", "The resistivity times λ is 127 × 10⁻¹⁶ Ω m² along b, 145 at 8° from the normal to the bc plane and 227 at 8° from c, with a harmonic mean of 157.", "The mean plasma frequency is 0.63 eV for the majority spin and 0.00 eV for the minority spin, which add in squares. In these sums the two spins have 0.27 and 0.00 states per eV and atom. With one relaxation time, the current's spin polarisation is 100%, in favour of the majority spin.", "In this method it has few carriers, whose number rests on a slight overlap of the bands, so these figures are only rough."]}, "run_times": {"this_property": ["r²SCAN+rVV10 single point with band energies, 9 runs (20 atoms, 192 k-points, spin-polarised): from 54 s (bands at 55 k-points) to 4.2 min (bands at 320 k-points) on 16 vCPUs (Intel Xeon), summing to 25 min.", "BoltzTraP2, band interpolation and Boltzmann transport, 4 runs (20 atoms, 11 bands): from 2 s (140 irreducible k-points) to 6 s (927 irreducible k-points) on 4 vCPUs (AMD EPYC), summing to 15 s.", "Together these used 6.6 vCPU-hours."]}}